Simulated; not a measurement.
{"formula": "K2FeIO6", "space_group": "Fm-3m", "property": "magnetic ordering temperature, exchange couplings and magnons", "method": {"name": "r²SCAN linear response, with a classical Monte Carlo", "program": "The DFT code and UppASD 6.0.2", "known_error": "On insulators it came within a fifth of the measured ordering temperature for 10 of 16 in our first test, but within a quarter for only 3 of 11 in a second, where it gave 0.5 to 5 times the measured one."}, "notes": ["The spins are turned slightly, with all the electrons free to relax, and the energy is mapped on E = −Σ J e·e over pairs of unit vectors, so a positive J favours parallel spins.", "The magnons are from linear spin-wave theory without anisotropy.", "The response is on a k-mesh of 72 points, with 212 empty bands and a smearing of 0.05 eV.", "The Curie–Weiss temperature is much rougher than an ordering temperature, and can have the wrong sign where couplings compete.", "A coupling's neighbours are the number of such pairs that an atom of its first site has, on average.", "With the same couplings, quantum spins S would have mean-field and Curie–Weiss temperatures (S + 1)/S times as large as these classical ones.", "For Cr, Mn, Fe and Ni, r²SCAN's couplings are about 1.1 to 1.7 times too strong (judging by Alaei et al., arXiv:2504.15764). Classical spins order too low, which partly hides that in the temperature.", "The values leave out spin–orbit coupling.", "The remaining notes are on the crystal's structure and ground state.", "r²SCAN can choose the wrong magnetic order, or give one to a crystal that really has none."], "caution": "Some of these results are doubtful; see the notes after them.", "structure": {"cell": {"a": 7.84}, "sites": [["K", "8c", 0.25, 0.25, 0.25], ["Fe", "4a", 0, 0, 0], ["I", "4b", 0.5, 0.5, 0.5], ["O", "24e", 0.2588, 0, 0]], "relaxed_in": "r²SCAN", "starting_structure": "a calculated one from the Alexandria database"}, "values": {"neel_temperature_K": 91, "mean_field_temperature_K": 196, "curie_weiss_temperature_K": -458, "model_keeps_the_order": true, "magnon_bandwidth_meV": 37, "fastest_magnon_speed_km_per_s": 22, "slowest_magnon_speed_km_per_s": 7.1, "mean_spins_with_what_they_induce_μB": {"Fe": 4.88}, "chief_couplings": [{"pair": "Fe–Fe", "distance_Å": 5.54, "neighbours": 12, "spins": "67% opposed", "J_meV": -10.7}, {"pair": "Fe–Fe", "distance_Å": 7.84, "neighbours": 2, "spins": "parallel", "J_meV": 1.8}, {"pair": "Fe–Fe", "distance_Å": 7.84, "neighbours": 4, "spins": "parallel", "J_meV": 1.2}, {"pair": "Fe–Fe", "distance_Å": 9.6, "neighbours": 16, "spins": "opposed", "J_meV": 0.09}, {"pair": "Fe–Fe", "distance_Å": 9.6, "neighbours": 8, "spins": "parallel", "J_meV": 0.0}]}, "ground_state": {"method": "r²SCAN", "program": "dft", "energy_above_hull_meV_per_atom": 60, "magnetic_order": "antiferromagnetic"}, "notes_on_the_results": {"notes": ["In this calculation it is an insulator.", "All of one atom's couplings add up to: Fe +46.9 meV. In such a sum each counts as positive where it favours this order. The model fades them out between 7 and 14 Å, and each sum is of the faded ones, though the chief couplings are given whole. Pairs that the crystal's symmetry relates have different couplings in this order, which no Heisenberg model on a rigid lattice would give. One cause may be that the order strains the cell, so that the pairs' lengths differ from those listed by up to 0.02 Å. The couplings are therefore averaged, and then add up to: Fe +50.7 meV. In the model, parallel spins lie 85 meV per spin above this order, with the structure held.", "In the model this order is stable against every small turn, so no spiral, canting or other order lies lower. That is for the averaged couplings. With those that were calculated, a small turn lowers this order's energy.", "Couplings that oppose this order cancel 46% of those that favour it. The Monte Carlo's figure is sensitive to errors in that share.", "The remaining notes are on the crystal's structure and ground state.", "In its magnetic order, a distortion strains the crystal by up to 0.2%, which is averaged out in the structure that is given.", "Without a U, the gap in r²SCAN of a compound with moments on an open d shell can be several times too narrow."]}, "run_times": {"this_property": ["r²SCAN single point (20 atoms, 64 k-points, spin-polarised, light settings): 11 s on 4 vCPUs (Intel Xeon).", "r²SCAN single point with exchange couplings (20 atoms, 72 k-points, spin-polarised): 96 s on 16 vCPUs (Intel Xeon).", "UppASD, classical Heisenberg Monte Carlo temperature scan with the model's ground state and spin waves (2 spins and 86 couplings per cell, supercells of some thousands of spins): 19 s on 16 vCPUs (Intel Xeon).", "Together these used 31 vCPU-minutes."]}}